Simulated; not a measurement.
{"formula": "Rb2Os3TaO12", "space_group": "R-3m", "property": "relaxed structure and formation energy", "method": {"name": "r²SCAN", "program": "dft", "known_error": "On oxides and halides in our tests, it missed measured formation enthalpies by 0.07 eV per atom and volumes by 1% on average. Its competing phases and elements may have used any of our builds. Put on one zero, their energies agreed within 0.13 meV per atom in nine of ten, but about one magnetic run in fifty ended in another state."}, "notes": ["A learned potential took the relaxation's first steps, and DFT finished it. No distortion of lower symmetry was looked for, except any that an order of spins or orbitals brings, so the crystal may be unstable against one.", "The values with spin–orbit coupling rest on a further run, with no atom moved and the spins started along c. All the others leave it out.", "The hull is built from a list of measured and predicted phases of these elements, in the same method. Most of those were relaxed by a learned potential and then loosely by DFT, which in a few left the potential's cell as it was.", "In our tests the cohesive energies of 22 transition metals missed by 0.4 eV per atom on average, and a compound carries its elements' errors in proportion.", "A label such as O1 counts that element's sites, in the structure's order.", "The formation energy is relative to bcc Rb, hcp Os, bcc Ta and O₂ molecules.", "Our list of phases has no other structure of this formula, so none was compared.", "Its gap is called direct or indirect in the zone of the magnetic cell, which is twice as large as the crystal's primitive cell and folds its bands.", "Its band edges weren't searched for again with spin–orbit coupling, so its gap with that may be too wide. Its two gaps alone don't show whether spin–orbit coupling has inverted the bands.", "With spin–orbit coupling a gap in r²SCAN is usually too narrow, unless the bands are inverted, so it needn't be nearer the real one than the gap without.", "The magnetic orders were compared without spin–orbit coupling, which is strong on Os, and can change which is lowest.", "r²SCAN can choose the wrong magnetic order, or give one to a crystal that really has none."], "caution": "Some of these results are doubtful; see the notes after them.", "structure": {"cell": {"a": 7.167, "c": 17.94}, "sites": [["Rb", "6c", 0, 0, 0.3778], ["Os", "9d", 0.5, 0, 0.5], ["Ta", "3a", 0, 0, 0], ["O", "18h", 0.1277, 0.8723, 0.1842], ["O", "18h", 0.1304, 0.8696, 0.9372]], "relaxed_in": "r²SCAN", "before_relaxation": {"source": "a calculated one from the Alexandria database", "space_group": "R-3m", "cell": {"a": 7.236, "c": 18.16}, "sites": [["Rb", "6c", 0, 0, 0.3727], ["Os", "9d", 0.5, 0, 0.5], ["Ta", "3a", 0, 0, 0], ["O", "18h", 0.1259, 0.8741, 0.1813], ["O", "18h", 0.1322, 0.8678, 0.9386]]}}, "values": {"formation_energy_eV_per_atom": -1.702, "energy_above_hull_meV_per_atom": 18, "cohesive_energy_eV_per_atom": 5.47, "band_gap_eV": 0.17, "gap_is_direct": false, "least_direct_gap_eV": 0.19, "density_g_per_cm3": 6.96, "volume_Å3_per_atom": 14.78, "magnetic_order": "antiferromagnetic", "kind_of_order_is_decided_in_this_method": true, "net_moment_μB_per_formula_unit": 0.0, "formation_energy_with_spin_orbit_eV_per_atom": -1.709, "band_gap_with_spin_orbit_eV": 0.06, "dimensions_of_bonding": 3, "is_polar": false, "nearest_neighbours_Å": {"Os–O": 1.9, "Ta–O": 1.97, "Rb–O": 3.17}, "neighbours": {"Rb": "15 O (6 at 3.17, 3 at 3.58 and 6 at 3.63 Å) [3 more O at 3.82 Å]", "Os": "6 O (4 at 1.90 and 2 at 1.92 Å) [OsO₆ octahedron]", "Ta": "6 O at 1.97 Å [TaO₆ octahedron]", "O1": "2 Os at 1.90 Å (141° apart) and 2 Rb at 3.17 and 3.58 Å", "O2": "1 Os at 1.92 Å, 1 Ta at 1.97 Å (Os–O–Ta 138°) and 3 Rb (1 at 3.17 and 2 at 3.63 Å)"}, "shortest_distances_of_other_pairs_Å": {"Os–Os": 3.58, "Os–Ta": 3.64}, "lowest_mixture_of_other_formulas": [{"formula": "RbOs2O6", "space_group": "Fd-3m", "share_of_atoms": 0.4, "formation_energy_eV_per_atom": -1.338, "structure_is_from": "the Materials Project"}, {"formula": "RbOs3O9", "space_group": "P6/mmm", "share_of_atoms": 0.289, "formation_energy_eV_per_atom": -1.272, "structure_is_by_analogy": true}, {"formula": "Rb3Ta5O14", "space_group": "Pnma", "share_of_atoms": 0.244, "formation_energy_eV_per_atom": -2.962, "structure_is_from": "the Materials Project"}, {"formula": "RbOsO4", "space_group": "I4_1/a", "share_of_atoms": 0.067, "formation_energy_eV_per_atom": -1.397, "structure_is_by_analogy": true}], "energy_above_that_mixture_meV_per_atom": 18}, "notes_on_the_results": {"notes": ["Through its 6 O, Os shares corners with 4 Os (Os–O–Os 141°) and 2 Ta. Through its 6 O, Ta shares corners with 6 Os. That count leaves out Rb.", "In its magnetic order, a distortion strains the crystal by up to 0.4% and shifts atoms by up to 0.09 Å, which is averaged out in the structure that is given. Before that averaging, 1/3 of Os has 6 O (2 at 1.90, 2 at 1.91 and 2 at 1.92 Å) and 2/3 has 6 O at 1.89 to 1.95 Å.", "Without a U, the gap in r²SCAN of a compound with moments on an open d shell can be several times too narrow."]}, "run_times": {"relaxation_and_ground_state": ["The learned potential PET-MAD, first guess at the structure, which DFT may not use (18 atoms): 14 s on 4 vCPUs (Intel Xeon).", "r²SCAN single point, 5 runs (18 atoms): from 7 s (5×5×5 k-mesh, light settings) to 27 s (50 k-points, spin-polarised) on 4 vCPUs, summing to 72 s.", "r²SCAN single point, 14 runs (spin-polarised): from 12 s (18 atoms, 5×5×5 k-mesh, light settings) to 5.6 min (36 atoms, 256 k-points) on 16 vCPUs, summing to 15 min.", "r²SCAN relaxation, 7 runs (spin-polarised): from 18 s (18 atoms, 162 k-points, 6 steps) to 6.6 min (36 atoms, 72 k-points, 13 steps) on 16 vCPUs (Intel Xeon), summing to 14 min.", "r²SCAN single point with band energies, 4 runs (36 atoms, spin-polarised): from 43 s (24 k-points, bands at 13 k-points) to 6.3 min (256 k-points, bands at 68 k-points) on 16 vCPUs, summing to 15 min.", "r²SCAN+SOC single point with band energies (36 atoms, 24 k-points, bands at 13 k-points): 61 s on 16 vCPUs (Intel Xeon).", "Together these used 12 vCPU-hours."]}}